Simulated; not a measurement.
{"property": "core-level binding energies and their shifts (XPS)", "surface": "fluorinated monoclinic HfO₂(-111), with 18.3 F per nm²", "species": "AlEt3 (triethylaluminium), adsorbed whole. 1 of its C is bonded to 1 Hf of the surface; its Al is bonded to 1 F of the surface. Within the slab 3 Hf–F bonds opened and 3 Hf–F bonds formed.", "structure_from": "r²SCAN+rVV10 in our DFT code relaxed it, after a search with a learned potential. It's the lowest structure found in which the adsorbate stays whole, and its reactions, which may lead lower, weren't searched for. In that functional it lies at -1.26 eV from the clean slab and the free adsorbate.", "series": ["Core levels after adsorption of compounds of Al on fluorinated monoclinic HfO₂(-111), with 18.3 F per nm², changing the ligands", "Core levels after adsorption of AlEt3 on fluorinated crystalline oxides, changing the oxide", "Core levels after adsorption of AlEt3 on monoclinic HfO₂(-111), changing how the surface is ended"], "slab": "The slab was cut from the bulk crystal, with 3 trilayers, of which the lowest is held. Some of the top layer's O were each exchanged for two F, at places that were sought with the learned potential PET-MAD and ranked in r²SCAN+rVV10. That layer is an oxyfluoride, with about a quarter of the F below the surface. Its back has the same ending, which is held too. Here its cell has 48 F, 36 Hf, 48 O, Al, 6 C and 15 H in all, on 1.31 nm², which makes 0.76 of the added species per nm². The clean face is metastable, as a rearranged form of a slab of 132 atoms lies about 2.0 eV lower in r²SCAN+rVV10.", "definition": "A binding energy is the energy that takes one electron out of that atom's core shell, with the other electrons relaxed and the nuclei held, as in the main line of an X-ray photoelectron spectrum (XPS). It counts from the clean face's vacuum level, with the substrate's own lines held where they are on the clean face, as spectra are aligned in practice. A measured spectrum counts from the sample's Fermi level, and so lies several eV lower, so it's the distances between the lines here, the substrate's included, that compare with one. A shift is this line less the other, so that a positive one is a higher binding energy. Its initial-state part is the change in the depth of the shell's Kohn–Sham level without a hole, and its final-state part is the rest, which is negative where the hole is better screened. Satellites, multiplets and vibrations are left out.", "method": "Plane-wave PAW DFT in VASP 6.6.1, in r²SCAN, HSE06 and PBEsol, all on that one structure, with a cutoff of 450 eV, real-space projectors, Gaussian smearing of 0.05 eV, the Γ point, and the Coulomb kernel cut off across the vacuum. The PAW files are F, Hf_sv_GW, O, Al_GW, C and H. Each energy is the difference of two self-consistent total energies, with and without the hole (ΔSCF). The hole is spherical and has no spin, and the rest of the core is frozen. The runs have no spin. The electron leaves the slab. Our own classical correction turns the thin slab, with a hole in every cell, into a thick solid with one hole. It treats the hole as a charge in a layered dielectric (after Komsa and Pasquarello, Phys. Rev. Lett. 110, 095505, 2013), whose permittivity is the slab's own answer to a field in r²SCAN. With a hole the bands' fillings are held, with few or no empty bands, so VASP's warnings of too few bands and of their order are expected. The energy is minimised until a step gains under 3 meV, or for at most 16 steps (twice, if those still gain over 30), in PBEsol from the ground state's orbitals, and then in each other functional from the last one's. That aims at the state which grows out of the ground state, though where the hole pulls an empty level down, electrons can drift into it. Charges are Bader's, from critic2, and count the hole's own. They're only a rough guide to a shift, since a hole makes its atom's basin swell, and the border between two atoms of one element moves easily. So a species' gain of Bader electrons overstates what the hole draws from the slab, most of all where its atom is bonded to the surface. A bond here is a distance within about 0.4 Å of the sum of two covalent radii.", "scale": "The calculation gives only differences, so each functional is made to match one measured line of each element, which no shift depends on: Al 2p3/2 at 72.7 eV from the Fermi level in aluminium (as given by Preobrajenski et al., 2021), with HSE06 made to match r²SCAN on AlCl3 gas instead; C 1s at 290.84 eV in CH4 gas (as given by Wang and Chong, 2025); Hf 4f7/2 at 14.2 eV from the Fermi level in hafnium (as given by the X-Ray Data Booklet), with HSE06 made to match r²SCAN on HfCl4 gas instead; F 1s at 694.31 eV in HF gas (as given by Beach, 1985); O 1s at 539.9 eV in H2O gas (as given by Ozaki et al., 2016). ", "known_errors": "Our lab check was on OH, water and small molecules on oxides, half of them on TiO₂. r²SCAN missed 14 measured shifts between two lines of one element in one sample by 0.30 eV on average, or 11% of their mean size (HSE06 by 0.31 eV and PBEsol by 0.29 eV), and by 1.1 at most, and had the right sign in 14 of the 14 of 0.2 eV or more. It missed 4 distances between lines of unlike elements by 0.34 eV on average, or 0.16% (HSE06 by 0.26 eV and PBEsol by 0.53 eV), and by 0.5 at most. That met our own marks. It had no case like this one, with such a species on this sort of substrate, so these values' errors may be larger. A transition metal's own line in a compound is less sure: r²SCAN missed 6 measured shifts of Ti, Cr, Fe and Co between gases by 0.45 eV on average, or 18% (HSE06 by 0.30 eV). The scale of Al and Hf is set in a metallic crystal, and carries over to other materials less well. On such scales r²SCAN's binding energies of gases were off from measurements by -0.1 to +0.1 eV for Sn, -1.2 to -0.3 eV for Ti, -1.1 to -0.3 eV for Cr, +0.3 to +0.4 eV for Fe and +0.2 to +0.9 eV for Co (at most 0.3%), and no other element was tested. A distance between such a line and another element's has that error too, and shifts between like compounds should be surer. On the molecules by which we chose the PAW files, r²SCAN's shifts differed on average from those of all-electron PySCF, whose whole core relaxes, by 0.15 eV for Al (6%; 6 molecules; 0.09 eV in the final-state part alone), 0.05 eV for C (1%; 10 molecules; 0.03 eV in the final-state part alone), 0.04 eV for Hf (2%; 3 molecules; 0.25 eV in the final-state part alone), 0.03 eV for F (3%; 8 molecules; 0.01 eV in the final-state part alone) and 0.03 eV for O (2%; 8 molecules; 0.05 eV in the final-state part alone). In tests on a few insulators and semiconductors, a line moved by 0.03 eV on average and 0.16 at most with the holes twice as far apart, at the same coverage (21 holes, in PBEsol); by 0.03 eV on average and 0.10 at most with a thicker slab (9 holes, in PBEsol); by 0.01 eV on average and 0.08 at most with a finer k-mesh (15 holes, in PBEsol); by 0.03 eV on average and 0.13 at most with a cutoff of 600 eV and exact projectors (9 holes, in r²SCAN). Between our thin slabs of one compound, the distance of the substrate's own lines from each other varies by up to about 0.4 eV (0.7 in SrTiO₃). No shift of a surface species from a free molecule was checked against measurements, and such a one also has the error of the face's vacuum level. The lines are for this coverage, and include the field of the species in the other cells. In three PBEsol tests outside metals, a quarter of the coverage moved a line by 0.14 to 0.37 eV, or 14 to 27% of the species' change to the vacuum level. A line also depends on its structure: bonds 0.02 Å shorter moved one molecule's Hf 4f by 0.22 eV.", "doubts_on_the_structure": ["It counts as whole, but has 1 Al–C bond stretched by over 18%, and so has gone part of the way to a reaction."], "not_calculated": "The lines of 4 further sorts of atom in or beside the species.", "substrate": {"about": "Its own lines are of a hole on one atom near the clean slab's middle, which is only 5 Å under its outermost atoms, moved by their initial-state shifts to the mean of that element's atoms there.", "binding_energy_eV": {"Hf 4f7/2": {"r²SCAN": 23.8, "HSE06": 23.9, "PBEsol": 23.3}, "O 1s": {"r²SCAN": 537.84, "HSE06": 537.95, "PBEsol": 537.83}}, "standard_deviation_of_those_atoms'_levels_in_r²SCAN_eV": {"Hf": 0.08, "O": 0.21}, "electronic_permittivity_in_the_slab's_middle_in_r²SCAN": 4.4, "change_of_the_vacuum_level_from_the_clean_face's_in_r²SCAN_eV": -0.72}, "lines": [{"line": "Al 2p3/2", "atom": "Al1", "which_is": "Al in AlEt3, bonded to 2 C, and to F of the surface", "atoms_like_it_with_itself": 1, "bond_lengths_ang": {"C": [1.94, 1.95], "surface F": [1.83]}, "height_over_the_clean_face's_outermost_heavy_atom_ang": 1.5, "binding_energy_eV": {"r²SCAN": 80.14, "HSE06": 80.2, "PBEsol": 79.96}, "shifts": [{"from": "free AlEt3's Al bonded to 3 C", "eV": {"r²SCAN": 1.23, "HSE06": 1.32, "PBEsol": 1.08}, "initial-state_part_in_r²SCAN_eV": 2.28, "final-state_part_in_r²SCAN_eV": -1.05}], "in_r²SCAN": {"bader_charge_without_and_with_the_hole_e": [2.29, 2.28], "species'_gain_of_bader_electrons_with_the_hole": 0.2, "correction_for_the_hole's_images_already_included_eV": 2.85}}, {"line": "C 1s", "atom": "C2", "which_is": "C in AlEt3, bonded to 2 H and C, and to Hf of the surface", "atoms_like_it_with_itself": 1, "bond_lengths_ang": {"H": [1.1, 1.1], "C": [1.52], "surface Hf": [2.32]}, "height_over_the_clean_face's_outermost_heavy_atom_ang": 0.1, "binding_energy_eV": {"r²SCAN": 290.26, "HSE06": 290.37, "PBEsol": 290.26}, "shifts": [{"from": "free AlEt3's C bonded to 2 H, C and Al", "eV": {"r²SCAN": 0.9, "HSE06": 0.98, "PBEsol": 0.79}, "initial-state_part_in_r²SCAN_eV": 2.4, "final-state_part_in_r²SCAN_eV": -1.5}], "in_r²SCAN": {"bader_charge_without_and_with_the_hole_e": [-0.5, -1.31], "species'_gain_of_bader_electrons_with_the_hole": 0.27, "correction_for_the_hole's_images_already_included_eV": 2.67}}, {"line": "C 1s", "atom": "C3", "which_is": "C in AlEt3, bonded to 2 H, C and Al", "atoms_like_it_with_itself": 2, "bond_lengths_ang": {"H": [1.09, 1.1], "C": [1.54], "Al": [1.94]}, "height_over_the_clean_face's_outermost_heavy_atom_ang": 1.9, "binding_energy_eV": {"r²SCAN": 289.5, "HSE06": 289.6, "PBEsol": 289.58}, "shifts": [{"from": "free AlEt3's C bonded to 2 H, C and Al", "eV": {"r²SCAN": 0.13, "HSE06": 0.2, "PBEsol": 0.11}, "initial-state_part_in_r²SCAN_eV": 1.06, "final-state_part_in_r²SCAN_eV": -0.93}], "in_r²SCAN": {"bader_charge_without_and_with_the_hole_e": [-0.72, -1.34], "species'_gain_of_bader_electrons_with_the_hole": 0.11, "range_of_the_like_atoms'_initial-state_shifts_from_this_one_eV": [0.0, 0.16], "correction_for_the_hole's_images_already_included_eV": 2.92}}, {"line": "C 1s", "atom": "C4", "which_is": "C in AlEt3, bonded to 3 H and C", "atoms_like_it_with_itself": 1, "bond_lengths_ang": {"H": [1.09, 1.09, 1.09], "C": [1.52]}, "height_over_the_clean_face's_outermost_heavy_atom_ang": 1.0, "binding_energy_eV": {"r²SCAN": 290.68, "HSE06": 290.72, "PBEsol": 290.6}, "shifts": [{"from": "free AlEt3's C bonded to 3 H and C", "eV": {"r²SCAN": 0.33, "HSE06": 0.37, "PBEsol": 0.23}, "initial-state_part_in_r²SCAN_eV": 1.51, "final-state_part_in_r²SCAN_eV": -1.18}], "in_r²SCAN": {"bader_charge_without_and_with_the_hole_e": [-0.01, -1.11], "species'_gain_of_bader_electrons_with_the_hole": 0.16, "correction_for_the_hole's_images_already_included_eV": 2.76}}, {"line": "C 1s", "atom": "C5", "which_is": "C in AlEt3, bonded to 3 H and C", "atoms_like_it_with_itself": 2, "bond_lengths_ang": {"H": [1.09, 1.09, 1.09], "C": [1.54]}, "height_over_the_clean_face's_outermost_heavy_atom_ang": 2.4, "binding_energy_eV": {"r²SCAN": 290.31, "HSE06": 290.35, "PBEsol": 290.3}, "shifts": [{"from": "free AlEt3's C bonded to 3 H and C", "eV": {"r²SCAN": -0.04, "HSE06": 0.0, "PBEsol": -0.07}, "initial-state_part_in_r²SCAN_eV": 0.85, "final-state_part_in_r²SCAN_eV": -0.89}], "in_r²SCAN": {"bader_charge_without_and_with_the_hole_e": [0.06, -1.08], "species'_gain_of_bader_electrons_with_the_hole": 0.1, "range_of_the_like_atoms'_initial-state_shifts_from_this_one_eV": [0.0, 0.28], "correction_for_the_hole's_images_already_included_eV": 2.98}}, {"line": "Hf 4f7/2", "atom": "Hf6", "which_is": "surface Hf bonded to 3 O and 4 F, and to C of the species", "atoms_like_it_with_itself": 1, "bond_lengths_ang": {"O": [1.97, 2.12, 2.24], "F": [2.16, 2.17, 2.17, 2.42], "species C": [2.32]}, "height_over_the_clean_face's_outermost_heavy_atom_ang": -2.2, "doubt": "Its energy was slow to settle, probably as electrons drifted into a level that the hole pulls down. So every functional's value may include some or all of that transfer, and a measured line may be split, or lie higher. ", "binding_energy_eV": {"r²SCAN": 24.28, "HSE06": 24.44, "PBEsol": 23.83}, "shifts": [{"from": "the substrate's own line", "eV": {"r²SCAN": 0.48, "HSE06": 0.54, "PBEsol": 0.53}, "initial-state_part_in_r²SCAN_eV": 0.5, "final-state_part_in_r²SCAN_eV": -0.02}], "in_r²SCAN": {"bader_charge_without_and_with_the_hole_e": [2.62, 2.67], "correction_for_the_hole's_images_already_included_eV": 2.51}}, {"line": "F 1s", "atom": "F7", "which_is": "surface F bonded to Hf, and to Al of the species", "atoms_like_it_with_itself": 1, "bond_lengths_ang": {"Hf": [2.09], "species Al": [1.83]}, "height_over_the_clean_face's_outermost_heavy_atom_ang": 0.1, "binding_energy_eV": {"r²SCAN": 693.11, "HSE06": 693.09, "PBEsol": 692.92}, "in_r²SCAN": {"bader_charge_without_and_with_the_hole_e": [-0.82, -0.04], "correction_for_the_hole's_images_already_included_eV": 2.66}}, {"line": "Hf 4f7/2", "atom": "Hf8", "which_is": "surface Hf bonded to 7 O and F", "atoms_like_it_with_itself": 1, "bond_lengths_ang": {"O": "2.05 to 2.21", "F": [2.55]}, "height_over_the_clean_face's_outermost_heavy_atom_ang": -5.5, "binding_energy_eV": {"r²SCAN": 23.86, "HSE06": 23.97, "PBEsol": 23.34}, "shifts": [{"from": "the substrate's own line", "eV": {"r²SCAN": 0.06, "HSE06": 0.07, "PBEsol": 0.04}, "initial-state_part_in_r²SCAN_eV": 0.1, "final-state_part_in_r²SCAN_eV": -0.04}], "in_r²SCAN": {"bader_charge_without_and_with_the_hole_e": [2.67, 2.82], "correction_for_the_hole's_images_already_included_eV": 2.25}}, {"line": "F 1s", "atom": "F9", "which_is": "surface F bonded to 3 Hf", "atoms_like_it_with_itself": 2, "bond_lengths_ang": {"Hf": [2.13, 2.17, 2.55]}, "height_over_the_clean_face's_outermost_heavy_atom_ang": -3.5, "binding_energy_eV": {"r²SCAN": 692.9, "HSE06": 692.92, "PBEsol": 692.68}, "in_r²SCAN": {"bader_charge_without_and_with_the_hole_e": [-0.78, -0.06], "range_of_the_like_atoms'_initial-state_shifts_from_this_one_eV": [0.0, 0.12], "correction_for_the_hole's_images_already_included_eV": 2.33}}], "agreement_of_the_functionals": {"shifts_whose_sign_they_agree_on": 5, "shifts_whose_sign_they_disagree_on": 0, "other_shifts_within_0.1_eV_of_zero_in_one_or_more": 2, "their_mean_span": "0.12 eV, or 26% of the shifts' mean size"}, "clean_face's_top_atoms'_binding_energies_in_r²SCAN_eV": ["F bonded to Hf, 0.0 Å deep: 690.96", "Hf bonded to 5 F and 3 O, 1.8 Å deep: 24.59", "F bonded to 2 Hf, 0.9 Å deep: 692.22", "F bonded to 3 Hf, 1.4 Å deep: 693.89", "Hf bonded to 5 F and 4 O, 2.1 Å deep: 25.17", "Hf bonded to 3 O and 4 F, 2.2 Å deep: 24.73", "Hf bonded to 3 F and 4 O, 2.7 Å deep: 24.60"], "structure": {"about": "In Å, with z along the outward normal. The atoms with lines are numbered, and the rest of the species and the slab's nearest atoms follow.", "cell_ang": [[11.87, 0.0, 0.0], [-4.945, 11.033, 0.0], [0.0, 0.0, 25.0]], "atoms": ["Al1 0.00 0.00 0.00", "C2 0.51 1.87 -1.41", "C3 -1.90 0.10 0.42", "C4 0.93 3.00 -0.47", "C5 -2.37 1.49 0.88", "Hf6 0.65 2.15 -3.70", "F7 0.35 -1.16 -1.37", "Hf8 2.01 4.64 -7.01", "F9 2.13 3.00 -5.05", "C 2.89 -0.08 0.49", "C 1.53 -0.13 1.19", "H 3.73 -0.20 1.18", "H 2.99 -0.87 -0.26", "H 3.06 0.87 -0.03", "H 1.48 0.64 1.97", "H 1.43 -1.08 1.73", "H -2.29 2.23 0.08", "H -3.42 1.48 1.18", "H -1.79 1.86 1.73", "H -2.08 -0.63 1.21", "H -2.51 -0.24 -0.43", "H 1.93 3.37 -0.72", "H 0.24 3.83 -0.56", "H 0.95 2.70 0.58", "H -0.55 1.61 -1.29", "H 1.20 1.00 -1.34", "O 0.15 4.03 -3.42", "O 0.09 4.00 -6.70", "Hf 0.31 -1.59 -3.42", "O 0.88 6.41 -7.16", "O 2.18 5.39 -5.04", "O 0.43 1.30 -5.63", "Hf 3.73 4.17 -4.28", "O 1.63 4.38 -9.12", "F -0.52 0.40 -3.23", "F 2.71 2.23 -3.00", "O 3.31 6.21 -7.84", "O 2.54 2.57 -7.54", "O 4.08 4.20 -6.35", "O -1.46 2.34 -4.41", "F 1.83 0.03 -3.54", "F 4.39 -0.77 -2.28", "F -1.97 -1.41 -2.54", "F 2.02 -2.58 -2.60", "F -2.14 3.47 -2.11", "F 2.71 4.78 -2.66", "F 0.96 6.07 -1.49", "F -3.52 0.90 -2.65", "O 4.79 2.39 -4.65", "O 3.31 0.60 -5.91"]}, "run_times": ["the ground state of a slab in VASP, in PBEsol and then r²SCAN and then HSE06, with its answer to a field (154 atoms): 4,112 s on 16 vCPUs (AMD EPYC).", "a core hole of a slab in VASP, in PBEsol and then r²SCAN and then HSE06, 9 runs (154 atoms): 2,679 to 5,323 s each on 16 vCPUs (AMD EPYC, Intel Xeon)."]}